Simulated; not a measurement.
{"formula": "Cs4Cd2PbGe", "space_group": "Amm2", "property": "electric field gradients and quadrupole couplings", "method": {"name": "r²SCAN", "program": "dft", "known_error": "In our tests on 74 crystals, 83 quadrupole couplings of various elements lay typically 10% from the measured ones, and within 25% four times in five, though small ones can be far off."}, "notes": ["The gradients are for atoms at rest. Vzz is the tensor's principal value of largest size. A coupling is the size of eQVzz/h, for the isotope's tabulated quadrupole moment Q (Stone, IAEA, INDC(NDS)-0833, 2021). A site's number counts its element's sites in the structure's order.", "Spin–orbit coupling is left out, which can move the gradients at and beside Pb. In our tests it moved some heavy elements' by next to nothing, and Bi's in Bi₂Se₃ by over half.", "We haven't compared a gradient at Pb with measurement, so the known error doesn't cover it.", "The remaining notes are on the crystal's structure and ground state.", "Without spin–orbit coupling, the gap in r²SCAN of a compound of Pb, Bi or Po can be far wider than the real one, as it is in PbTe and Bi₂Te₃."], "values": {"sites": {"Cs1": {"Vzz_1e21_V_per_m2": -3.8, "asymmetry": 0.14, "Vzz_axis": "along b (towards a neighbouring Cs)", "isotope": "133Cs", "quadrupole_coupling_size_MHz": 0.315, "highest_NQR_line_MHz": 0.067}, "Cs2": {"Vzz_1e21_V_per_m2": -4.91, "asymmetry": 0.11, "Vzz_axis": "at 50° to its shortest bond (to Ge)", "isotope": "133Cs", "quadrupole_coupling_size_MHz": 0.407, "highest_NQR_line_MHz": 0.087}, "Cd": {"Vzz_1e21_V_per_m2": -24.4, "asymmetry": 0.33}, "Pb": {"Vzz_1e21_V_per_m2": -14.7, "asymmetry": 0.68}, "Ge": {"Vzz_1e21_V_per_m2": 2.9, "asymmetry": 0.19, "isotope": "73Ge", "quadrupole_coupling_size_MHz": 13.7, "highest_NQR_line_MHz": 2.28}}}, "structure": {"cell": {"a": 6.976, "b": 11.953, "c": 8.611}, "sites": [["Cs", "4d", 0, 0.1646, 0], ["Cs", "4e", 0.5, 0.1708, 0.2926], ["Cd", "4c", 0.2669, 0, 0.6656], ["Pb", "2a", 0, 0, 0.4166], ["Ge", "2b", 0.5, 0, 0.9014]], "relaxed_in": "r²SCAN", "starting_structure": "a calculated one from the Open Quantum Materials Database"}, "ground_state": {"method": "r²SCAN", "program": "dft", "energy_above_hull_meV_per_atom": 1, "magnetic_order": "none"}, "run_times": {"this_property": ["r²SCAN single point with electric field gradients (8 atoms, 128 k-points): 43 s on 4 vCPUs (Intel Xeon)."]}}